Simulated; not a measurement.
{"formula": "Tm2Co2Al", "space_group": "Immm", "property": "Bader charges", "method": {"name": "r²SCAN, with Bader's analysis of the density", "program": "our DFT code", "known_error": "In our tests on ten compounds of lanthanides with 4f in the core, our DFT code's charge on the lanthanide was 0.03 to 0.08 e higher than VASP's, and no other element's differed by more."}, "notes": ["A Bader charge is not an oxidation state: in a salt it's usually smaller, and in an alloy it also counts how the atoms share the space.", "Our own script averages the atoms' charges, and gives any maximum of the density on a bond between two like atoms of a non-metal or metalloid to those atoms.", "Electrons between the atoms, as in an electride, count as an atom's unless the density has a maximum there.", "The remaining notes are on the crystal's structure and ground state.", "Tm is calculated as trivalent, with its 4f electrons held in the core, so their moment and levels are left out. Its PAW file is pslibrary's, regenerated with an added f projector that was set by agreement with VASP.", "r²SCAN puts the magnetic metals Cr, Fe and Co too low in energy beside many of their compounds, so one that has been made can seem unstable, most of all where that element is among its competing phases.", "r²SCAN can give a metal moments that are too large, or that the real one lacks, and can choose the wrong order."], "structure": {"cell": {"a": 4.074, "b": 5.288, "c": 8.264}, "sites": [["Tm", "4i", 0, 0, 0.2944], ["Co", "4g", 0, 0.2854, 0], ["Al", "2b", 0, 0.5, 0.5]], "relaxed_in": "r²SCAN", "starting_structure": "a calculated one from the Open Quantum Materials Database"}, "values": {"mean_charges_e": {"Tm": 1.38, "Co": -1.61, "Al": 0.45}, "mean_basin_volumes_Å3": {"Tm": 16.1, "Co": 20.9, "Al": 15.0}}, "ground_state": {"method": "r²SCAN", "program": "our DFT code", "energy_above_hull_meV_per_atom": 5, "magnetic_order_without_4f_moments": "antiferromagnetic"}, "run_times": {"this_property": ["Our DFT code, r²SCAN single point with Bader charges (10 atoms, 576 k-points, spin-polarised): 42 s on 16 vCPUs (AMD EPYC)."]}}